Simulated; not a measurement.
{"formula": "Ba2CaUO6", "space_group": "C2/m", "property": "refractive index and optical absorption", "method": {"name": "r²SCAN with spin–orbit coupling, by independent particles, with the shift that would give HSE06's gap without the coupling, and without excitons, local fields or phonons", "program": "dft", "known_error": "In our tests it missed 15 measured gaps of compounds of Tl, Pb or Bi by 0.4 eV on average, mostly too low, and eight refractive indices were 4% too high."}, "notes": ["Each transition is smeared by 0.1 eV, which limits how well an onset is placed.", "The remaining notes are on the crystal's structure and ground state.", "Where empty 5f levels set the gap, that in r²SCAN can be far narrower than a hybrid functional's, and we haven't tested it against measurement.", "With spin–orbit coupling a gap in r²SCAN is usually too narrow, so it needn't be nearer the real one than the gap without."], "caution": "Some of these results are doubtful; see the notes after them.", "values": {"refractive_index_at_long_wavelengths": 1.94, "electronic_permittivity": 3.77, "refractive_index_at_589_nm": 1.98, "refractive_index_at_589_nm_by_polarisation": {"along b": 1.97, "nearly perpendicular to the bc plane": 1.98, "at 8° from c": 1.99}, "birefringence_at_long_wavelengths": 0.021, "birefringence_at_589_nm": 0.022, "abbe_number": 36, "onset_of_direct_absorption_at_1_per_μm_eV": 4.09, "onset_above_band_gap_eV": 0.27, "onset_of_direct_absorption_at_10_per_μm_eV": 5.51, "direct_absorption_at_589_nm_per_μm": 0, "efficiency_of_an_ideal_solar_cell_0.5_μm_thick_by_direct_absorption_percent": 0.1}, "structure": {"cell": {"a": 10.617, "b": 6.117, "c": 6.193, "beta": 125.52}, "sites": [["Ba", "4i", 0.2502, 0, 0.7431], ["Ca", "2a", 0, 0, 0], ["U", "2d", 0, 0.5, 0.5], ["O", "4i", 0.2652, 0, 0.1902], ["O", "8j", 0.0413, 0.2621, 0.3063]], "relaxed_in": "r²SCAN", "starting_structure": "a calculated one from the Alexandria database"}, "ground_state": {"method": "r²SCAN", "program": "dft", "energy_above_hull_meV_per_atom": 0, "magnetic_order": "none"}, "notes_on_the_results": {"notes": ["Every transition is moved up by 1.68 eV, which without the coupling would make the least direct gap 4.13 eV, as in HSE06. The coupling narrows r²SCAN's least direct gap by 0.29 eV, to 2.16 eV, which the shift makes 3.84 eV. It narrows r²SCAN's band gap by 0.29 eV, and the same change turns the 4.12 eV in HSE06 into 3.83 eV.", "The polarisations' onsets lie close together: their spread, from where one reaches 1 per μm to where all do, is 0.05 eV.", "Up to 11 eV, the mean ε₂, smoothed by 0.1 eV, has peaks of 3.0 at 5.8 eV, 2.7 at 7.0 eV, 4.9 at 8.1 eV and 6.9 at 9.5 eV.", "Without the coupling, by the same functional and shift, absorption would reach 1 per μm at 4.78 eV, which is 0.66 eV above its band gap of 4.12 eV; the spread between polarisations would be 0.15 eV; the index at 589 nm would be 1.99; the Abbe number would be 36.4; a film's efficiency would be 0.0%.", "With an empty 5f shell, the real absorption can begin far under HSE06's gap. UO₃'s begins about 1 eV under it (Wei et al., Chem. Sci. 16, 6744, 2025), and uranyl salts absorb from 2.5 eV (Skrodzki et al., Sci. Rep. 8, 11629, 2018), though our HSE06 gives UO₂F₂ a gap of 5.0 eV. r²SCAN misplaces the f levels of uranium, so the transitions from or to them are unreliable."]}, "run_times": {"this_property": ["r²SCAN single point (10 atoms, 60 k-points): 7 s on 4 vCPUs (Intel Xeon).", "HSE06 single point with band energies (10 atoms, 60 k-points, bands at 7 k-points): 75 s on 16 vCPUs (Intel Xeon).", "r²SCAN+SOC single point with band energies (10 atoms, 60 k-points, with a search for the band edges over many further k-points): 18 s on 16 vCPUs (Intel Xeon).", "r²SCAN+SOC single point with independent-particle optics (10 atoms, 5×5×5 k-mesh, 15×15×15 k-mesh for the optics, 122 empty bands): 44 min on 32 vCPUs (Intel Xeon).", "r²SCAN single point with independent-particle optics (10 atoms, 5×5×5 k-mesh, 15×15×15 k-mesh for the optics, 101 bands): 32 s on 16 vCPUs (AMD EPYC).", "r²SCAN single point with independent-particle optics (10 atoms, 5×5×5 k-mesh, 101 bands, k·p interpolation between the k-points): 58 s on 4 vCPUs (Intel Xeon).", "Together these used 24 vCPU-hours."]}}